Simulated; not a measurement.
{"formula": "Co4Ni7Cu", "space_group": "P-3m1", "property": "Bader charges", "method": {"name": "r²SCAN, with Bader's analysis of the density", "program": "our DFT code", "known_error": "In our tests on over 100 crystals, our DFT code's and VASP's mean charges of an element differed by 0.01 e in the median, and by about 0.3 e at most, in perchlorates, where our DFT code's match a calculation with all the electrons."}, "notes": ["A Bader charge is not an oxidation state: in a salt it's usually smaller, and in an alloy it also counts how the atoms share the space.", "Our own script averages the atoms' charges, and gives any maximum of the density on a bond between two like atoms of a non-metal or metalloid to those atoms.", "Electrons between the atoms, as in an electride, count as an atom's unless the density has a maximum there.", "The remaining notes are on the crystal's structure and ground state.", "r²SCAN puts the magnetic metals Cr, Fe and Co too low in energy beside many of their compounds, so one that has been made can seem unstable, most of all where that element is among its competing phases.", "r²SCAN can give a metal moments that are too large, or that the real one lacks, and can choose the wrong order."], "caution": "The crystal's structure or ground state is in some doubt; see the notes after the results.", "values": {"mean_charges_e": {"Co": 0.12, "Ni": -0.07, "Cu": 0.01}, "mean_basin_volumes_Å3": {"Co": 10.4, "Ni": 10.7, "Cu": 10.8}}, "structure": {"cell": {"a": 2.458, "c": 24.39}, "sites": [["Co", "2d", "1/3", "2/3", 0.0833], ["Co", "2d", "1/3", "2/3", 0.3324], ["Ni", "1a", 0, 0, 0], ["Ni", "2c", 0, 0, 0.2495], ["Ni", "2d", "1/3", "2/3", 0.5853], ["Ni", "2d", "1/3", "2/3", 0.8339], ["Cu", "1b", 0, 0, 0.5]], "relaxed_in": "r²SCAN", "starting_structure": "a calculated one from the Alexandria database"}, "ground_state": {"method": "r²SCAN", "program": "our DFT code", "energy_above_hull_meV_per_atom": 29, "magnetic_order": "ferromagnetic", "kind_of_order_is_decided_in_this_method": false}, "notes_on_the_results": {"notes": ["The remaining notes are on the crystal's structure and ground state.", "The magnetic order is undecided, since the lowest states are too close to rank with confidence."]}, "run_times": {"this_property": ["Our DFT code, r²SCAN single point with Bader charges (12 atoms, 800 k-points, spin-polarised): 51 s on 16 vCPUs (AMD EPYC)."]}}